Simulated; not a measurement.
{"formula": "PbReO4I", "space_group": "Pmn2_1", "property": "Bader charges", "method": {"name": "r²SCAN, with Bader's analysis of the density", "program": "our DFT code", "known_error": "In our tests on over 100 crystals, our DFT code's and VASP's mean charges of an element differed by 0.01 e in the median, and by about 0.3 e at most, in perchlorates, where our DFT code's match a calculation with all the electrons."}, "notes": ["Sites are numbered by element in the order of the structure's list, and are given only where an element's atoms differ by 0.05 e or more.", "A Bader charge is not an oxidation state: in a salt it's usually smaller, and in an alloy it also counts how the atoms share the space.", "Our own script averages the atoms' charges, and gives any maximum of the density on a bond between two like atoms of a non-metal or metalloid to those atoms.", "The values leave out spin–orbit coupling.", "The remaining notes are on the crystal's structure and ground state.", "The gap in r²SCAN is typically 20 to 30% too narrow, by our tests.", "With spin–orbit coupling a gap in r²SCAN is usually too narrow, so it needn't be nearer the real one than the gap without."], "caution": "The crystal's structure or ground state is in some doubt; see the notes after the results.", "structure": {"cell": {"a": 5.997, "b": 9.935, "c": 4.806}, "sites": [["Pb", "2a", 0, 0.199, 0], ["Re", "2a", 0, 0.6167, -0.0366], ["O", "2a", 0, 0.4515, 0.8499], ["O", "2a", 0, 0.6153, 0.3194], ["O", "4b", 0.2399, 0.6994, 0.8524], ["I", "2a", 0, 0.9579, 0.4295]], "relaxed_in": "r²SCAN", "starting_structure": "a calculated one from the Open Quantum Materials Database"}, "values": {"mean_charges_e": {"Pb": 1.37, "Re": 2.95, "O": -0.95, "I": -0.52}, "charges_of_unlike_sites_e": {"O1": -0.94, "O2": -0.89, "O3": -0.98}, "mean_basin_volumes_Å3": {"Pb": 24.2, "Re": 11.4, "O": 16.4, "I": 42.0}}, "ground_state": {"method": "r²SCAN", "program": "our DFT code", "energy_above_hull_meV_per_atom": 19, "magnetic_order": "none"}, "notes_on_the_results": {"notes": ["The remaining notes are on the crystal's structure and ground state.", "The crystal's relaxation moved far from the starting structure."]}, "run_times": {"this_property": ["Our DFT code, r²SCAN single point with Bader charges (14 atoms, 144 k-points): 32 s on 4 vCPUs (Intel Xeon)."]}}